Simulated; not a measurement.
{"formula": "YScO3", "space_group": "Pnma", "property": "point defect", "of": {"defect": "O vacancy", "site": ["O", "8d", 0.1939, 0.5677, 0.691]}, "method": {"name": "DD-RSH-CAM supercell at one k-point, with the atoms held where r²SCAN left them after a search in PBEsol, and corrected for its size", "program": "VASP 6.6.1, with our DFT code for the band gap and the permittivities, and pydefect 0.10.1 for the correction", "known_error": "Seven anion vacancies' levels were 0.2 eV from measured ones on average."}, "notes": ["The study in r²SCAN has these doubts. A charge more negative than −2 would be unusual for this defect, and isn't counted. Its last electrons may be trapped on the host's atoms beside it. Whether a charge more negative than −2 is stable isn't known, since that turns on an energy that this method can't give. The hybrid ran only on its structures, so a level beside a charge of −3 isn't settled here either.", "In our tests on nine oxides of Zn, Cd or main-group metals, DD-RSH-CAM's gap was always wider than the measured one, by 0.7 eV on average. So this gap may be too wide, and levels may lie nearer one edge or both than is given.", "The remaining notes are on the crystal's structure and ground state.", "The gap in r²SCAN is typically 20 to 30% too narrow, by our tests."], "caution": "Some of these results are doubtful; see the notes after them.", "structure": {"cell": {"a": 5.712, "b": 7.911, "c": 5.421}, "sites": [["Y", "4c", 0.0631, 0.25, 0.4803], ["Sc", "4a", 0, 0, 0], ["O", "4c", 0.4433, 0.25, 0.6292], ["O", "8d", 0.1939, 0.5677, 0.691]], "relaxed_in": "r²SCAN", "starting_structure": "a calculated one from the Materials Project"}, "values": {"host_band_gap_eV": 7.74, "stable_charges": [2, 1, 0, -1, -2], "further_charges_may_be_stable": true, "transition_levels": [{"charges": "+2/+1", "above_valence_band_eV": 4.08, "below_conduction_band_eV": 3.66}, {"charges": "+1/0", "above_valence_band_eV": 4.88, "below_conduction_band_eV": 2.85}, {"charges": "0/-1", "above_valence_band_eV": 6.44, "below_conduction_band_eV": 1.3}, {"charges": "-1/-2", "above_valence_band_eV": 6.78, "below_conduction_band_eV": 0.95}]}, "ground_state": {"method": "r²SCAN", "program": "our DFT code", "energy_above_hull_meV_per_atom": 15, "magnetic_order": "none"}, "notes_on_the_results": {"notes": ["Charges from +2 to −4 were calculated, in a supercell of 80 atoms whose images lie 10.8 Å apart. There, at one mean-value k-point, away from Γ, VASP relaxed 18 defect structures with PBEsol, and then, with r²SCAN, the best at each charge that the defect held. A relaxation stops, often at its first step in the second functional, once it is predicted to gain under 4 meV more in the first or 8 meV in the second, and that gain is counted. One that runs out of steps may have up to 50 meV left. The size correction (after Kumagai and Oba) uses a static permittivity of 21 to 34 by axis. Of two sites it is on the one that is lowest at a charge of +2, by 0.10 eV in PBEsol. Its other charges were started only there, and on another site its levels may differ.", "VASP then ran DD-RSH-CAM on seven of the defect's structures and on the perfect cell, with the atoms held. Those are the states that were stable in r²SCAN or might become so, and the hybrid hasn't tested any other charge. The valence-band top is the perfect cell's highest level, moved by r²SCAN's step from its k-point to the true top, and the gap of 7.7 eV is DD-RSH-CAM's by our DFT code. DD-RSH-CAM's share of exact exchange falls from 100% at short range to 23% at long range, which is the inverse of the crystal's electronic permittivity, and is half way between at 0.3 Å.", "As the Fermi level rises through the gap, the defect's charge seems to go from +2 to +1, then 0, then −1, then −2, then −3, then −4. (+2/+1) lies 4.08 eV above the valence-band top and 3.66 eV below the conduction-band bottom. (+1/0) lies 4.88 eV above the valence-band top and 2.85 eV below the conduction-band bottom. (0/−1) lies 6.44 eV above the valence-band top and 1.30 eV below the conduction-band bottom. (−1/−2) lies 6.78 eV above the valence-band top and 0.95 eV below the conduction-band bottom. (−2/−3) isn't settled, and came out 7.03 eV above the valence-band top and 0.70 eV below the conduction-band bottom. (−3/−4) isn't settled, and came out 7.21 eV above the valence-band top and 0.53 eV below the conduction-band bottom.", "Counting from the valence-band top, the study from r²SCAN's energies, in HSE06's gap of 6.3 eV, has (+2/+1) at 3.25 eV; (+1/0) at 4.04 eV; (0/−1) at 5.31 eV; (−1/−2) at 5.62 eV; (−2/−3) at 5.92 eV. That puts (+2/+1) 3.08 eV, (+1/0) 2.29 eV, (0/−1) 1.02 eV, (−1/−2) 0.71 eV and (−2/−3) 0.41 eV below HSE06's conduction-band bottom. Not all of that study's levels are settled.", "At a charge of +2, its 2 nearest Sc (at first 2.09 Å away) move about 0.25 Å outwards, and its nearest Y (at first 2.26 Å away) moves about 0.3 Å outwards. At a charge of +1, with one unpaired electron and 68% of the atoms' spin on two Y and two Sc, its 2 nearest Sc (at first 2.09 Å away) move about 0.1 Å outwards, and its nearest Y (at first 2.26 Å away) moves about 0.1 Å outwards. At a charge of 0, its 2 nearest Sc (at first 2.09 Å away) move by under 0.05 Å on average, and its nearest Y (at first 2.26 Å away) moves about 0.05 Å inwards. At a charge of −1, with one unpaired electron and 83% of the atoms' spin on two Y and two Sc, its 2 nearest Sc (at first 2.09 Å away) move about 0.15 Å inwards, and its nearest Y (at first 2.26 Å away) moves about 0.05 Å inwards. At a charge of −2, its 2 nearest Sc (at first 2.09 Å away) move about 0.25 Å inwards, and its nearest Y (at first 2.26 Å away) moves about 0.1 Å inwards."]}, "run_times": {"this_property": ["Our DFT code, r²SCAN DFPT permittivity and Born charges with their ground state (20 atoms, 36 k-points, further k-points of its own for the field's response): 10 s on 16 vCPUs (AMD EPYC).", "Our DFT code, RPA@r²SCAN dielectric matrix at one q-point with its ground state (20 atoms, 2 k-points, 1,022 empty bands, 150 eV screening cutoff): 17 s on 16 vCPUs (AMD EPYC).", "Our DFT code, DD-RSH-CAM single point (20 atoms, 24 k-points): 42 s on 16 vCPUs (AMD EPYC).", "Our DFT code, DD-RSH-CAM's screened stand-in single point with band energies (20 atoms, 24 k-points, bands at 1 k-point): 53 s on 16 vCPUs (AMD EPYC).", "Our DFT code, r²SCAN single point (20 atoms, 36 k-points): 6 s on 4 vCPUs (AMD EPYC).", "Our DFT code, HSE06 single point with band energies (20 atoms, 24 k-points, bands at 1 k-point): 37 s on 16 vCPUs (AMD EPYC).", "Our DFT code, r²SCAN single point with band energies (20 atoms, 90 k-points, bands at 4 k-points): 14 s on 4 vCPUs (AMD EPYC).", "Our DFT code, r²SCAN DFPT Γ-point phonons, permittivity and Born charges with their ground state (20 atoms, 36 k-points, further k-points of its own for the field's response): 38 s on 16 vCPUs (AMD EPYC).", "pydefect, finite-size charge corrections, 28 runs: 2 to 3 s each on 4 vCPUs, summing to 64 s.", "Its runs, timed or not, include those on the perfect crystal, and the semilocal search for the defect's structures."]}}